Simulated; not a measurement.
{"formula": "CsCd4P3", "space_group": "P4/mmm", "property": "effective masses", "method": {"name": "r²SCAN+rVV10 without spin–orbit coupling or phonons, as the bare bands' conductivity masses, averaged over each edge's carriers at 300 K", "program": "The DFT code and BoltzTraP2 26.3.1", "known_error": "In our tests against HSE06 with spin–orbit coupling, r²SCAN's mean masses were 8% off for the electrons of 12 semiconductors and 13% off for the holes of nine, which were mostly too light."}, "notes": ["A carrier's mass is the harmonic mean over directions.", "The distance to the next band is the least at one k-point, among the states within 0.1 eV of the edge."], "caution": "The crystal's structure or ground state is in some doubt; see the notes after the results.", "structure": {"cell": {"a": 4.41, "c": 10.55}, "sites": [["Cs", "1a", 0, 0, 0], ["Cd", "4i", 0, 0.5, 0.3379], ["P", "1b", 0, 0, 0.5], ["P", "2h", 0.5, 0.5, 0.205]], "relaxed_in": "r²SCAN+rVV10", "starting_structure": "a calculated one, made by putting other elements into a structure from the Materials Project or the Crystallography Open Database and relaxing it with the learned potential PET-OMat"}, "values": {"electron_mass_mₑ": 0.28, "electron_masses_by_direction_mₑ": {"in the ab plane": 0.19, "along c": 7.0}, "electron_density_of_states_mass_mₑ": 0.53, "effective_density_of_conduction_states_at_300_K_per_cm3": 9.6e+18, "conduction_bottom_at": "Γ", "distance_to_the_next_conduction_band_eV": 0.13, "hole_mass_mₑ": 0.54, "hole_masses_by_direction_mₑ": {"in the ab plane": 1.0, "along c": 0.29}, "hole_density_of_states_mass_mₑ": 0.62, "effective_density_of_valence_states_at_300_K_per_cm3": 1.2e+19, "valence_top_at": "Γ", "distance_to_the_next_valence_band_eV": 0.05}, "ground_state": {"method": "r²SCAN+rVV10", "program": "dft", "energy_above_hull_meV_per_atom": 4, "magnetic_order": "none"}, "notes_on_the_results": {"notes": ["The remaining notes are on the crystal's structure and ground state.", "At its size, the gap in r²SCAN+rVV10 is typically 20 to 40% too narrow, by our tests, and can be under half the real one."]}, "run_times": {"this_property": ["r²SCAN+rVV10 single point with band energies (8 atoms, 100 k-points, bands at 40 k-points): 18 s on 4 vCPUs (Intel Xeon).", "r²SCAN+rVV10 single point with band energies, 5 runs (8 atoms, 100 k-points): from 5 s (bands at 119 k-points) to 12 s (bands at 320 k-points) on 16 vCPUs, summing to 46 s.", "BoltzTraP2, band interpolation and Boltzmann transport (8 atoms, 5 bands, 577 irreducible k-points): 15 s on 4 vCPUs (AMD EPYC).", "Together these used 14 vCPU-minutes."]}}